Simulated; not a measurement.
{"formula": "CsAc(CO3)2", "space_group": "C2/c", "property": "relaxed structure and formation energy", "method": {"name": "r²SCAN", "program": "dft", "known_error": "On oxides and halides in our tests, it missed measured formation enthalpies by 0.07 eV per atom and volumes by 1% on average."}, "notes": ["A learned potential took the relaxation's first steps, and DFT finished it. No distortion of lower symmetry was looked for, except any that an order of spins or orbitals brings, so the crystal may be unstable against one.", "The values with spin–orbit coupling rest on a further run, with no atom moved. All the others leave it out.", "The hull is built from a list of measured and predicted phases of these elements, in the same method. Most of those were relaxed by a learned potential and then loosely by DFT, which in a few left the potential's cell as it was.", "A label such as O1 counts that element's sites, in the structure's order.", "The formation energy is relative to bcc Cs, fcc Ac, graphite and O₂ molecules.", "Our list of phases has no other structure of this formula, so none was compared.", "Actinium has no stable isotope, so this crystal is radioactive.", "The gap in r²SCAN is typically 20 to 30% too narrow, by our tests."], "structure": {"cell": {"a": 9.439, "b": 10.039, "c": 7.656, "beta": 112.68}, "sites": [["Cs", "4e", 0, 0.1162, 0.25], ["Ac", "4e", 0, 0.6094, 0.25], ["C", "8f", 0.2269, 0.3853, 0.2545], ["O", "8f", 0.093, 0.3878, 0.1143], ["O", "8f", 0.1781, 0.2084, 0.7312], ["O", "8f", 0.2423, 0.0208, 0.623]], "relaxed_in": "r²SCAN", "before_relaxation": {"source": "a calculated one from the Alexandria database", "space_group": "C2/c", "cell": {"a": 9.486, "b": 10.122, "c": 7.813, "beta": 112.91}, "sites": [["Cs", "4e", 0, 0.1153, 0.25], ["Ac", "4e", 0, 0.6053, 0.25], ["C", "8f", 0.2272, 0.3817, 0.2489], ["O", "8f", 0.0926, 0.3869, 0.1088], ["O", "8f", 0.1787, 0.2129, 0.7381], ["O", "8f", 0.2413, 0.0255, 0.6276]]}}, "values": {"formation_energy_eV_per_atom": -2.323, "energy_above_hull_meV_per_atom": 0, "cohesive_energy_eV_per_atom": 5.97, "band_gap_eV": 5.2, "gap_is_direct": true, "least_direct_gap_eV": 5.2, "density_g_per_cm3": 4.76, "volume_Å3_per_atom": 16.73, "magnetic_order": "none", "formation_energy_with_spin_orbit_eV_per_atom": -2.321, "band_gap_with_spin_orbit_eV": 5.2, "least_direct_gap_with_spin_orbit_eV": 5.22, "dimensions_of_bonding": 3, "is_polar": false, "nearest_neighbours_Å": {"C–O": 1.27, "Ac–O": 2.53, "Cs–O": 3.04}, "neighbours": {"Cs": "10 O at 3.04 to 3.53 Å and 4 C (2 at 3.44 and 2 at 3.48 Å) [2 more C at 3.67 Å]", "Ac": "8 O at 2.53 to 2.74 Å", "C": "3 O (1 at 1.27, 1 at 1.28 and 1 at 1.31 Å) and 2 Cs at 3.44 and 3.48 Å", "O1": "1 C at 1.31 Å, 2 Ac at 2.58 and 2.74 Å and 1 Cs at 3.16 Å", "O2": "1 C at 1.27 Å, 1 Ac at 2.53 Å and 2 Cs at 3.47 and 3.53 Å", "O3": "1 C at 1.28 Å, 1 Ac at 2.60 Å and 2 Cs at 3.04 and 3.13 Å"}, "lowest_mixture_of_other_formulas": [{"formula": "Ac2(CO3)3", "space_group": "I2_13", "share_of_atoms": 0.7, "formation_energy_eV_per_atom": -2.478, "structure_is_by_analogy": true}, {"formula": "Cs2CO3", "space_group": "P2_1/c", "share_of_atoms": 0.3, "formation_energy_eV_per_atom": -1.882, "structure_is_from": "the Materials Project"}], "energy_above_that_mixture_meV_per_atom": -23}, "notes_on_the_results": {"notes": ["Through its 8 O, Ac shares edges with 2 Ac and 2 C, and corners with 4 C. Through its 3 O, C shares an edge with 1 Ac, and corners with 2 Ac. That count leaves out Cs.", "The relaxed crystal is itself among the listed phases, one built by analogy with a form of RbSmC₂O₆.", "No moments survive from a start with parallel spins.", "The band gap is direct, at the zone-boundary point k = (0, 1, 0). The valence bands are as high at a point near k = (0, 0.5, 0), to within 0.01 eV. Here k is in the reciprocal axes of the conventional cell."]}, "run_times": {"relaxation_and_ground_state": ["The learned potential PET-MAD, first guess at the structure, which DFT may not use (20 atoms): 10 s on 4 vCPUs (AMD EPYC).", "r²SCAN single point, 2 runs (20 atoms): 19 s (18 k-points) and 94 s (36 k-points, spin-polarised) on 4 vCPUs (Intel Xeon).", "r²SCAN single point (20 atoms, 128 k-points): 24 s on 16 vCPUs (Intel Xeon).", "r²SCAN relaxation (20 atoms, 36 k-points, 10 steps): 83 s on 16 vCPUs (Intel Xeon).", "r²SCAN single point with band energies (20 atoms, 36 k-points, bands at 72 k-points): 22 s on 16 vCPUs (Intel Xeon).", "r²SCAN single point with band energies (20 atoms, 36 k-points, bands at 20 k-points): 33 s on 4 vCPUs (Intel Xeon).", "r²SCAN+SOC single point with band energies (20 atoms, 18 k-points, bands at 12 k-points): 98 s on 16 vCPUs (Intel Xeon).", "Together these used 71 vCPU-minutes."]}}